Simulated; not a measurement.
{"material": "HfO2 with La on 6.25% of the cation sites and compensating vacancies on 1.56% of the O sites, as a (111) film at +1% biaxial strain", "wanted": "its permittivity, stiffness and piezoelectric constants", "series": ["Fluorite oxides with 2 La on cation sites and 1 anion vacancy, in a cell of 32 formula units, as a (111) film at +1% strain: the host changes", "HfO2 with 2 X on cation sites and 1 anion vacancy, in a cell of 32 formula units, as a (111) film at +1% strain: the element X changes", "HfO2 with 2 La on cation sites and 1 anion vacancy, in a cell of 32 formula units, as a (111) film: the strain changes"], "method": "Plane-wave PAW DFT in our DFT code, at 0 K, in a neutral periodic cell of 32 formula units, Hf30La2O63, with a smooth cutoff centred at 570 eV (510 in HSE06). Structures were searched with the learned potential PET-MAD, and relaxed on the forces of r²SCAN+rVV10. The cations are in one fixed quasi-random arrangement. Vacancies and guest anions are on the lowest sites that a search of each stress-free phase found. The search for the tetragonal phase leans against forms in which Hf and Zr lose their eighth bond, so such a form can lie lower. The film is a bulk cell with no surfaces, whose plane is held at this strain from the same composition's stress-free polar phase (positive is tensile). It can stretch and shear out of that plane. The other phases are clamped to that plane, each in the lowest of the orientations that fit it best. One that wasn't found may last in an orientation that fits less well. Values in r²SCAN, PBEsol and LDA are each relaxed again in that functional, on its own lattice. Gaps are between the last filled and the first empty level on four k-points that include Γ, after a search for lower electronic states, and HSE06's are on the r²SCAN+rVV10 structures. Optical permittivities and Born charges are by perturbation theory, on k-points that our DFT code refines. The ions' harmonic response, the stiffness and the Berry phases are by finite differences on the k-point (¼, ¼, ¼).", "definitions": "Permittivities are relative and at fixed strain, stiffnesses are at fixed field, and piezoelectric constants are the proper ones. All are those of one domain, with no part from moving walls, hopping defects or a change of phase. Axes 1, 2 and 3 are x, y and z, which lie along or near each cell's a, b and c. In the polar phase a is the long axis, and c points along the polarisation as counted from the fluorite structure. The tetragonal phase has a cell like the fluorite's, and its fourfold axis is that of its largest shift, which is usually a. d33f is along the normal of the film, with the plane across it clamped. A mean is a third of the trace. Stiffnesses are the slopes of the stress in the strained state, and C13 is that of σ3. The effective polar frequency is that at which one vibration with all the Born charges' strength would give the ions' part of the permittivity. The shifts are means along axis 3, for a field or a strain along it, and linearity is tested only there. Coordinations are Hoppe's effective ones.", "known_errors": ["Mean errors of r²SCAN+rVV10 against measurements at room temperature, with marks that were set beforehand: monoclinic and polar fluorites' static permittivity, 17% on 4 values (mark 25%); bulk yttria-stabilised zirconia's static permittivity, 21% on 4 values (mark 20%) and 44% on 1 change with doping, which misses; doped tetragonal and cubic films' static permittivity, 41% on 6 values (mark 25%), which misses; yttria-stabilised zirconia's optical permittivity, 9% on 1 value (mark 10%).", "For HfO2 and its alloys alone, the sizes were off by these amounts: static permittivity −31 to +145% (8 values).", "For ZrO2 and its alloys alone, the sizes were off by these amounts: static permittivity −11 to +27% (6 values); optical permittivity +9% (1 value).", "Laboratories differ by up to about half on these permittivities. Stiffnesses, piezoelectric constants, strained films and uncompensated vacancies weren't checked against measurements.", "Against denser k-meshes, in one or two doped cells, the semilocal permittivities, stiffnesses and e33 moved by 0.2% at most, and the shears' e by under 2%, but the one k-point splits tetragonal HfO2's two equal principal values by up to 6%.", "In 16 polar cells VASP, along our DFT code's patterns of shifts, differed on average by 2.9% in the ions' part of ε33, 3.7% in e33 and 0.6% in C33.", "In 3 doped hafnias, the standard deviation between two or three quasi-random arrangements was 0 to 2% in the monoclinic phase's mean static permittivity, 1 to 5% in the polar one's, 18 to 39% in the tetragonal one's and 7 to 43% in e33.", "In 5 doped zirconias, the standard deviation between two or three quasi-random arrangements was 0 to 1% in the monoclinic phase's mean static permittivity, 1 to 10% in the polar one's, 2 to 7% in the tetragonal one's and 3 to 32% in e33."], "doubts": ["Some of these results are doubtful; see the notes after them."], "phases": {"polar orthorhombic (Pca2₁)": {"mean_static_permittivity": {"r²SCAN+rVV10": 23.2, "r²SCAN": 24.2, "PBEsol": 24.6, "LDA": 23.1}, "static_permittivity_normal_to_the_film": {"r²SCAN+rVV10": 22.4, "r²SCAN": 23.2, "PBEsol": 23.7, "LDA": 22.5}, "static_permittivity_11_22_33": {"r²SCAN+rVV10": [20.4, 24.3, 24.8], "r²SCAN": [21.0, 25.5, 26.0], "PBEsol": [21.7, 26.4, 25.9], "LDA": [20.5, 24.8, 24.1]}, "mean_optical_permittivity": {"r²SCAN+rVV10": 4.7, "r²SCAN": 4.67, "PBEsol": 5.1, "LDA": 5.13}, "e33_C_per_m2": {"r²SCAN+rVV10": -1.38, "r²SCAN": -1.37, "PBEsol": -1.34, "LDA": -1.4}, "e31_C_per_m2": {"r²SCAN+rVV10": -2.05, "r²SCAN": -2.51, "PBEsol": -1.97, "LDA": -1.53}, "e32_C_per_m2": {"r²SCAN+rVV10": -1.63, "r²SCAN": -1.71, "PBEsol": -1.56, "LDA": -1.46}, "e15_C_per_m2": {"r²SCAN+rVV10": -0.36, "r²SCAN": -0.49, "PBEsol": -0.35, "LDA": -0.22}, "e24_C_per_m2": {"r²SCAN+rVV10": 0.57, "r²SCAN": 0.53, "PBEsol": 0.61, "LDA": 0.67}, "d33f_pm_per_V": {"r²SCAN+rVV10": -2.43, "r²SCAN": -2.75, "PBEsol": -2.13, "LDA": -1.64}, "C11_C22_C33_GPa": {"r²SCAN+rVV10": [333, 369, 371], "r²SCAN": [298, 365, 369], "PBEsol": [319, 355, 356], "LDA": [363, 374, 372]}, "C23_C13_C12_GPa": {"r²SCAN+rVV10": [121, 97, 124], "r²SCAN": [117, 84, 110], "PBEsol": [117, 96, 121], "LDA": [127, 115, 142]}, "C44_C55_C66_GPa": {"r²SCAN+rVV10": [88, 77, 113], "r²SCAN": [86, 68, 107], "PBEsol": [82, 71, 106], "LDA": [87, 81, 116]}, "gap_eV": {"r²SCAN+rVV10": 4.0, "r²SCAN": 4.04, "PBEsol": 3.52, "LDA": 3.5, "HSE06": 5.07}, "lattice_constants_A": {"r²SCAN+rVV10": [5.284, 5.066, 5.109], "r²SCAN": [5.302, 5.079, 5.125], "PBEsol": [5.278, 5.066, 5.107], "LDA": [5.229, 5.024, 5.062]}, "what_explains_them_in_r²SCAN+rVV10": {"angles_deg": [90.7, 90.7, 90.7], "volume_per_cation_site_A3": 34.18, "density_g_per_cm3": 10.082, "by_element": {"La": {"coordination": 6.5, "bond_A": 2.397, "bader_charge_e": 2.14, "mean_born_charge_e": 4.28, "shift_against_O_pm_per_MV_per_cm": 1.0, "shift_against_O_pm_per_percent_of_strain": -1.95}, "Hf": {"coordination": 6.6, "bond_A": 2.135, "bader_charge_e": 2.73, "mean_born_charge_e": 5.18, "shift_against_O_pm_per_MV_per_cm": 0.84, "shift_against_O_pm_per_percent_of_strain": -0.98}, "O": {"coordination": 3.3, "bond_A": 2.14, "bader_charge_e": -1.37, "mean_born_charge_e": -2.6}}, "mean_stress_in_the_plane_GPa": 3.6, "anions'_mean_polar_shift_A": 0.269, "vacancies'_and_guest_anions'_sites": [{"what": "anion vacancy", "bonded_sites": ["Hf", "Hf", "La"], "nearest_dopant_A": 2.0}], "effective_polar_frequency_per_cm": 285, "ions'_part_of_the_permittivity_33": {"linear": 20.2, "between fields of ±1 MV/cm": 20.2}, "with_the_ions_clamped": {"e33_C_per_m2": 0.57, "C33_GPa": 425}, "ions'_part_of_e33_C_per_m2": {"linear": -1.95, "between strains of ±0.5%": -1.95}}}, "tetragonal (P4₂/nmc)": {"orientation": "It has its fourfold axis at about 55° to the film's normal.", "mean_static_permittivity": {"r²SCAN+rVV10": 31.5, "r²SCAN": 33.9, "PBEsol": 32.8, "LDA": 31.3}, "static_permittivity_normal_to_the_film": {"r²SCAN+rVV10": 26.5, "r²SCAN": 26.6, "PBEsol": 28.3, "LDA": 27.3}, "static_permittivity's_principal_values": {"r²SCAN+rVV10": [23.8, 28.9, 41.8], "r²SCAN": [24.9, 29.8, 47.1], "PBEsol": [25.8, 30.6, 42.1], "LDA": [24.0, 30.7, 39.2]}, "mean_optical_permittivity": {"r²SCAN+rVV10": 4.7, "r²SCAN": 4.67, "PBEsol": 5.1, "LDA": 5.12}, "gap_eV": {"r²SCAN+rVV10": 4.79, "r²SCAN": 4.81, "PBEsol": 4.28, "LDA": 4.24, "HSE06": 5.96}, "lattice_constants_A": {"r²SCAN+rVV10": [5.176, 5.135, 5.119], "r²SCAN": [5.19, 5.15, 5.133], "PBEsol": [5.168, 5.135, 5.114], "LDA": [5.124, 5.089, 5.068]}, "share_of_Hf_and_Zr_with_eight_bonds_of_those_that_vacancies_allow": {"r²SCAN+rVV10": 0.27, "r²SCAN": 0.27, "PBEsol": 0.27, "LDA": 0.3}, "what_explains_them_in_r²SCAN+rVV10": {"angles_deg": [89.8, 91.8, 91.1], "volume_per_cation_site_A3": 33.99, "density_g_per_cm3": 10.138, "by_element": {"La": {"coordination": 7.7, "bond_A": 2.445, "bader_charge_e": 2.16, "mean_born_charge_e": 4.22, "shift_against_O_pm_per_MV_per_cm": 0.85}, "Hf": {"coordination": 6.6, "bond_A": 2.133, "bader_charge_e": 2.73, "mean_born_charge_e": 5.2, "shift_against_O_pm_per_MV_per_cm": 1.07}, "O": {"coordination": 3.3, "bond_A": 2.143, "bader_charge_e": -1.37, "mean_born_charge_e": -2.61}}, "mean_stress_in_the_plane_GPa": 1.6, "anions'_mean_tetragonal_shift_along_a_b_c_A": [0.23, 0.03, 0.12], "vacancies'_and_guest_anions'_sites": [{"what": "anion vacancy", "bonded_sites": ["Hf", "Hf", "Hf", "Hf"], "nearest_dopant_A": 4.1}], "effective_polar_frequency_per_cm": 236, "ions'_part_of_the_permittivity_33": {"linear": 25.8, "between fields of ±1 MV/cm": 26.2}}}, "monoclinic (P2₁/c)": {"orientation": "It has its long axis (when stress-free) at about 55° to the film's normal, its twofold axis at about 55° to the film's normal and the normal within its obtuse angle.", "mean_static_permittivity": {"r²SCAN+rVV10": 19.1, "r²SCAN": 19.4, "PBEsol": 19.9, "LDA": 19.1}, "static_permittivity_normal_to_the_film": {"r²SCAN+rVV10": 20.4, "r²SCAN": 20.7, "PBEsol": 21.1, "LDA": 20.1}, "static_permittivity's_principal_values": {"r²SCAN+rVV10": [16.7, 19.6, 21.0], "r²SCAN": [16.7, 20.2, 21.3], "PBEsol": [17.2, 20.7, 21.8], "LDA": [16.8, 19.6, 20.8]}, "mean_optical_permittivity": {"r²SCAN+rVV10": 4.73, "r²SCAN": 4.69, "PBEsol": 5.12, "LDA": 5.16}, "gap_eV": {"r²SCAN+rVV10": 4.06, "r²SCAN": 4.13, "PBEsol": 3.57, "LDA": 3.52, "HSE06": 5.12}, "lattice_constants_A": {"r²SCAN+rVV10": [5.106, 5.3, 4.95], "r²SCAN": [5.128, 5.313, 4.964], "PBEsol": [5.104, 5.302, 4.945], "LDA": [5.051, 5.262, 4.903]}, "what_explains_them_in_r²SCAN+rVV10": {"angles_deg": [89.8, 94.7, 90.0], "volume_per_cation_site_A3": 33.38, "density_g_per_cm3": 10.323, "by_element": {"La": {"coordination": 6.1, "bond_A": 2.364, "bader_charge_e": 2.12, "mean_born_charge_e": 4.32, "shift_against_O_pm_per_MV_per_cm": 0.65}, "Hf": {"coordination": 6.6, "bond_A": 2.119, "bader_charge_e": 2.71, "mean_born_charge_e": 5.14, "shift_against_O_pm_per_MV_per_cm": 0.53}, "O": {"coordination": 3.3, "bond_A": 2.121, "bader_charge_e": -1.36, "mean_born_charge_e": -2.58}}, "mean_stress_in_the_plane_GPa": -5.1, "vacancies'_and_guest_anions'_sites": [{"what": "anion vacancy", "bonded_sites": ["Hf", "Hf", "La"], "nearest_dopant_A": 2.1}], "effective_polar_frequency_per_cm": 328, "ions'_part_of_the_permittivity_33": {"linear": 14.7, "between fields of ±1 MV/cm": 14.7}}}}, "changes": {"from": "HfO2 with La on 6.25% of the cation sites and compensating vacancies on 1.56% of the O sites, as a (111) film at 0% biaxial strain", "the polar phase's static permittivity normal to the film": {"r²SCAN+rVV10": 0.2, "r²SCAN": 0.2, "PBEsol": 0.2, "LDA": 0.3, "methods_agree_on_the_sign": "too close to tell"}, "the polar phase's e33, in C/m²": {"r²SCAN+rVV10": 0.03, "r²SCAN": -0.07, "PBEsol": 0.01, "LDA": 0.09, "methods_agree_on_the_sign": "no"}, "the polar phase's d33 with its plane clamped, in pm/V": {"r²SCAN+rVV10": 0.66, "r²SCAN": 0.76, "PBEsol": 0.77, "LDA": 0.73, "methods_agree_on_the_sign": "yes"}, "the tetragonal phase's static permittivity normal to the film, with its fourfold axis at about 55° to the film's normal": {"r²SCAN+rVV10": -6.6, "r²SCAN": -7.3, "PBEsol": -8.2, "LDA": -6.8, "methods_agree_on_the_sign": "yes", "note": "In at least one method the other case's tetragonal cell is far from its pure phase."}}, "r²SCAN+rVV10_structure_of_the_polar_phase": {"cell_A": [[10.567, -0.057, -0.064], [-0.065, 10.131, -0.064], [-0.065, -0.057, 10.218]], "fractional_positions": {"La": "0.9922 0.9989 0.9945; 0.7539 0.5090 0.7526", "Hf": "0.9844 0.9902 0.5010; 0.0215 0.7515 0.7435; 0.0201 0.7560 0.2473; 0.9872 0.4876 0.0001; 0.9834 0.4890 0.4976; 0.0136 0.2608 0.7480; 0.0168 0.2629 0.2542; 0.7643 0.9856 0.7419; 0.7672 0.9964 0.2560; 0.7379 0.7674 0.0184; 0.7361 0.7608 0.4933; 0.7672 0.4908 0.2502; 0.7327 0.2568 0.0021; 0.7342 0.2555 0.5000; 0.4834 0.9902 0.9989; 0.4819 0.9925 0.4970; 0.4960 0.7631 0.7397; 0.5148 0.7577 0.2474; 0.4858 0.4875 0.0058; 0.4866 0.4868 0.5044; 0.5146 0.2507 0.7502; 0.5169 0.2579 0.2507; 0.2606 0.9924 0.7508; 0.2674 0.9934 0.2495; 0.2378 0.7528 0.9995; 0.2334 0.7578 0.4965; 0.2698 0.4864 0.7502; 0.2699 0.4920 0.2544; 0.2345 0.2630 0.0052; 0.2339 0.2561 0.5010", "O": "0.8491 0.8357 0.8649; 0.8851 0.8506 0.6227; 0.8670 0.8580 0.3766; 0.8756 0.8470 0.1354; 0.9512 0.5870 0.8199; 0.8263 0.5957 0.5473; 0.9375 0.5870 0.3098; 0.8109 0.5855 0.0482; 0.8737 0.3392 0.8815; 0.8851 0.3537 0.6210; 0.8638 0.3567 0.3753; 0.8847 0.3619 0.1298; 0.9273 0.0859 0.7876; 0.8100 0.0809 0.5581; 0.9355 0.0930 0.3220; 0.8070 0.0982 0.0857; 0.6103 0.8589 0.8758; 0.6268 0.8883 0.6239; 0.6130 0.8916 0.3759; 0.6321 0.9012 0.1280; 0.5862 0.6454 0.5948; 0.6856 0.6625 0.3153; 0.5729 0.6567 0.0736; 0.6075 0.3777 0.8831; 0.6262 0.3791 0.6205; 0.6181 0.3967 0.3751; 0.6342 0.3928 0.1277; 0.6776 0.1423 0.8293; 0.5689 0.1507 0.5757; 0.6790 0.1597 0.3244; 0.5610 0.1595 0.0740; 0.3622 0.8564 0.8715; 0.3784 0.8598 0.6192; 0.3635 0.8565 0.3711; 0.3899 0.8563 0.1211; 0.4580 0.5894 0.8268; 0.3298 0.5978 0.5797; 0.4370 0.5943 0.3303; 0.3243 0.5917 0.0767; 0.3645 0.3572 0.8766; 0.3845 0.3545 0.6271; 0.3679 0.3574 0.3788; 0.3837 0.3556 0.1293; 0.4300 0.0863 0.8217; 0.3172 0.0928 0.5744; 0.4333 0.0925 0.3239; 0.3159 0.0880 0.0699; 0.1245 0.8772 0.8635; 0.1340 0.8939 0.6196; 0.1148 0.8930 0.3749; 0.1469 0.8810 0.1311; 0.1963 0.6515 0.8203; 0.0751 0.6549 0.5691; 0.1847 0.6567 0.3226; 0.0672 0.6606 0.0668; 0.1199 0.3909 0.8778; 0.1367 0.3934 0.6280; 0.1187 0.3945 0.3784; 0.1374 0.4074 0.1284; 0.1736 0.1503 0.8326; 0.0682 0.1607 0.5686; 0.1852 0.1588 0.3240; 0.0757 0.1809 0.0850"}}, "notes_on_the_results": {"doubts": ["In every method the tetragonal cell has distorted with the cell's own period, and only 27 to 30% of the Hf and Zr that could have eight bonds keep them. That can halve its permittivity."]}, "run_times": ["one phase's search with PET-MAD, and its r²SCAN+rVV10 relaxations in our DFT code, 3 runs (95 atoms): 858 to 1,391 s each on 4 vCPUs (AMD EPYC).", "one phase's search with PET-MAD, and its r²SCAN+rVV10 relaxations in our DFT code, 3 runs (95 atoms): 836 to 1,743 s each on 8 vCPUs (AMD EPYC).", "one phase's r²SCAN+rVV10 relaxations in our DFT code as a clamped film, with starts and steps from PET-MAD, 3 runs (95 atoms): 186 to 1,037 s each on 8 vCPUs (AMD EPYC, Intel Xeon).", "r²SCAN+rVV10 relaxations and responses to fields and strains, for 3 phases, in our DFT code (95 atoms): 4,879 s on 16 vCPUs (Intel Xeon).", "the phases relaxed again in r²SCAN, in our DFT code, with steps from PET-MAD (95 atoms): 234 s on 8 vCPUs (AMD EPYC).", "r²SCAN relaxations and responses to fields and strains, for 3 phases, in our DFT code (95 atoms): 2,385 s on 16 vCPUs (AMD EPYC).", "the phases relaxed again in PBEsol, in our DFT code, with steps from PET-MAD (95 atoms): 526 s on 8 vCPUs (Intel Xeon).", "PBEsol relaxations and responses to fields and strains, for 3 phases, in our DFT code (95 atoms): 2,428 s on 16 vCPUs (AMD EPYC).", "the phases relaxed again in LDA, in our DFT code, with steps from PET-MAD (95 atoms): 218 s on 8 vCPUs (AMD EPYC).", "LDA relaxations and responses to fields and strains, for 3 phases, in our DFT code (95 atoms): 2,273 s on 16 vCPUs (AMD EPYC).", "HSE06 single points in our DFT code, with a search for lower electronic states (95 atoms): 34 s on one H100."]}